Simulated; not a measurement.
{"formula": "Ag3Hg2Cl8", "space_group": "C2/m", "property": "relaxed structure and formation energy", "method": {"name": "r²SCAN+rVV10", "program": "dft"}, "notes": ["A learned potential took the relaxation's first steps, and DFT finished it. No distortion of lower symmetry was looked for, except any that an order of spins or orbitals brings, so the crystal may be unstable against one.", "The values with spin–orbit coupling rest on a further run, with no atom moved and the spins started along c. All the others leave it out.", "The hull is built from a list of measured and predicted phases of these elements, in the same method. Most of those were relaxed by a learned potential and then loosely by DFT, which in a few left the potential's cell as it was.", "In our tests the cohesive energies of 22 transition metals missed by 0.4 eV per atom on average, and a compound carries its elements' errors in proportion.", "The states at the Fermi level are averaged over about 0.1 eV.", "A label such as Ag1 counts that element's sites, in the structure's order.", "The formation energy is relative to fcc Ag, solid Hg and Cl₂ molecules.", "Our list of phases has no other structure of this formula, so none was compared.", "Without a U, r²SCAN+rVV10 can turn an insulating oxide or halide with moments into a metal.", "r²SCAN+rVV10 can give a metal moments that are too large, or that the real one lacks, and can choose the wrong order."], "caution": "Some of these results are doubtful; see the notes after them.", "structure": {"cell": {"a": 13.506, "b": 7.532, "c": 7.118, "beta": 116.28}, "sites": [["Ag", "2a", 0, 0, 0], ["Ag", "4h", 0, 0.2498, 0.5], ["Hg", "4i", 0.3404, 0, 0.9055], ["Cl", "4i", 0.1233, 0, 0.7534], ["Cl", "4i", 0.3649, 0, 0.2699], ["Cl", "8j", 0.1175, 0.2369, 0.2597]], "relaxed_in": "r²SCAN+rVV10", "before_relaxation": {"source": "a calculated one from the Alexandria database", "space_group": "C2/m", "cell": {"a": 13.944, "b": 7.802, "c": 7.255, "beta": 116.58}, "sites": [["Ag", "2a", 0, 0, 0], ["Ag", "4h", 0, 0.2511, 0.5], ["Hg", "4i", 0.3318, 0, 0.877], ["Cl", "4i", 0.1194, 0, 0.7369], ["Cl", "4i", 0.3814, 0, 0.2625], ["Cl", "8j", 0.1217, 0.2302, 0.2552]]}}, "values": {"formation_energy_eV_per_atom": -0.69, "energy_above_hull_meV_per_atom": 56, "cohesive_energy_eV_per_atom": 2.34, "band_gap_eV": 0.0, "states_at_fermi_level_per_eV_per_atom": 0.58, "unenhanced_sommerfeld_coefficient_mJ_per_K2_per_mol_of_atoms": 1.37, "density_g_per_cm3": 5.16, "volume_Å3_per_atom": 24.97, "magnetic_order": "ferrimagnetic", "kind_of_order_is_decided_in_this_method": false, "net_moment_μB_per_formula_unit": 0.43, "formation_energy_with_spin_orbit_eV_per_atom": -0.687, "band_gap_with_spin_orbit_eV": 0.0, "states_at_fermi_level_with_spin_orbit_per_eV_per_atom": 0.6, "dimensions_of_bonding": 3, "is_polar": false, "nearest_neighbours_Å": {"Hg–Cl": 2.46, "Ag–Cl": 2.55}, "neighbours": {"Ag1": "6 Cl (4 at 2.55 and 2 at 2.91 Å) [AgCl₆ octahedron, uneven bonds, angles 84 to 96°]", "Ag2": "6 Cl (4 at 2.63 and 2 at 2.80 Å) [AgCl₆ octahedron, angles 85 to 94°]", "Hg": "4 Cl (1 at 2.46, 2 at 2.50 and 1 at 2.64 Å) [HgCl₄, with angles of 92, 104, 105 and 123°]", "Cl1": "3 Ag (2 at 2.63 and 1 at 2.91 Å) and 1 Hg at 2.64 Å", "Cl2": "1 Hg at 2.46 Å and 2 Ag at 2.63 Å", "Cl3": "1 Hg at 2.50 Å and 2 Ag at 2.55 and 2.80 Å"}, "shortest_distances_of_other_pairs_Å": {"Ag–Ag": 3.76, "Hg–Hg": 3.91}, "lowest_mixture_of_other_formulas": [{"formula": "Ag3Cl4", "space_group": "P-1", "share_of_atoms": 0.538, "formation_energy_eV_per_atom": -0.66, "structure_is_by_analogy": true}, {"formula": "HgCl2", "space_group": "Pnma", "share_of_atoms": 0.462, "formation_energy_eV_per_atom": -0.845, "structure_is_from": "the Materials Project"}], "energy_above_that_mixture_meV_per_atom": 56}, "notes_on_the_results": {"notes": ["Through its 6 Cl, each Ag shares edges with 4 Ag, and corners with 6 Hg. Through its 4 Cl, Hg shares corners with 9 Ag.", "The magnetic order is undecided, since the lowest states are too close to rank with confidence."], "on_the_method": {"known_error": "On compounds with a large volume per atom in our tests, it missed measured formation enthalpies by 0.06 eV per atom and volumes by 1.7% on average. Its competing phases and elements may have used any of our builds. Put on one zero, their energies agreed within 0.13 meV per atom in nine of ten, but about one magnetic run in fifty ended in another state."}}, "run_times": {"relaxation_and_ground_state": ["The learned potential PET-MAD, first guess at the structure, which DFT may not use (13 atoms): 12 s on 4 vCPUs (AMD EPYC).", "r²SCAN+rVV10 single point (13 atoms, 30 k-points, spin-polarised): 33 s on 4 vCPUs (Intel Xeon).", "r²SCAN+rVV10 single point, 19 runs: from 6 s (13 atoms, 100 k-points, spin-polarised, light settings) to 2.9 min (26 atoms, 192 k-points, spin-polarised) on 16 vCPUs, summing to 12 min.", "r²SCAN+rVV10 relaxation (13 atoms, 135 k-points, spin-polarised, 10 steps): 77 s on 16 vCPUs (Intel Xeon).", "r²SCAN+rVV10 single point with band energies, 2 runs (26 atoms, 192 k-points, spin-polarised): 79 s (bands at 121 k-points) and 3.0 min (bands at 21 k-points) on 16 vCPUs.", "r²SCAN+rVV10 single point with density of states (26 atoms, 32 k-points, 256-point k-mesh for the density of states, spin-polarised): 28 s on 16 vCPUs (AMD EPYC).", "r²SCAN+rVV10+SOC single point with density of states (26 atoms, 32 k-points, 256-point k-mesh for the density of states): 82 s on 16 vCPUs (AMD EPYC).", "Together these used 5.3 vCPU-hours."]}}